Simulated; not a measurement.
{"formula": "Sm2(CN2)3", "space_group": "C2/m", "property": "Seebeck coefficient against doping and temperature", "of": {"carriers": "holes"}, "method": {"name": "Boltzmann equation at a constant relaxation time, on r²SCAN's bands with spin–orbit coupling", "program": "VASP 6.6.1 and BoltzTraP2 26.3.1", "known_error": "In our only tests with gaps over 1 eV in r²SCAN, on three oxides and TiCoSb, whose gaps reach 2.2 eV, it fell short of all 14 measured coefficients, typically by a third."}, "notes": ["The bands are VASP's, with its own PAW files, since our DFT code can't give spin–orbit coupling with the PAW files that we made to hold 4f in the core. So their gap without the coupling can differ from the ground state's.", "BoltzTraP2 interpolated the bands from 525 k-points that symmetry leaves distinct, and misses further points near the edges by about 1 meV.", "Each mass is that of one parabolic band with as many holes and the same conductivity or Seebeck coefficient.", "While one sign of carrier conducts, the coefficient depends on how the relaxation time changes with energy, and not on its length. The second set of values has scattering in proportion to the density of states, which in doped crystals missed measurements by more, nearly always falling short, and sometimes had the wrong sign.", "Doping only moves the Fermi level in the static crystal's bands, which is crude at 10²¹ per cm³. Phonon drag and polarons are left out, and whether the crystal can be so doped or so heated isn't calculated.", "The remaining notes are on the crystal's structure and ground state.", "Sm is calculated as trivalent, with its 4f electrons held in the core, so their moment and levels are left out. Its PAW file is pslibrary's, regenerated with an added f projector that was set by agreement with VASP.", "Sm's empty 4f level may really lie below the conduction band, and narrow the gap.", "The gap in r²SCAN is usually too narrow, unless a real 4f level lies inside it."], "caution": "Some of these results are doubtful; see the notes after them.", "structure": {"cell": {"a": 14.609, "b": 3.891, "c": 5.284, "beta": 96.07}, "sites": [["Sm", "4i", 0.1345, 0, 0.5722], ["C", "2a", 0, 0, 0], ["C", "4i", 0.3281, 0, 0.9048], ["N", "4i", 0.0114, 0, 0.2327], ["N", "4i", 0.3104, 0, 0.67], ["N", "4i", 0.3426, 0, 0.1345]], "relaxed_in": "r²SCAN", "starting_structure": "a calculated one from the Materials Project"}, "values": {"net_doping_per_cm3": [1e+18, 1e+19, 1e+20, 1e+21], "seebeck_coefficient_microvolt_per_K": {"300 K": [643, 445, 250, 90], "600 K": [730, 532, 335, 151], "900 K": [776, 578, 380, 188]}, "seebeck_coefficient_with_scattering_by_density_of_states_microvolt_per_K": {"300 K": [596, 398, 204, 33], "600 K": [676, 477, 280, 98], "900 K": [729, 531, 334, 146]}, "seebeck_coefficient_by_axis_microvolt_per_K": {"best conducting": {"300 K": [646, 448, 253, 93], "600 K": [728, 530, 333, 144], "900 K": [765, 566, 368, 172]}, "second": {"300 K": [622, 424, 227, 48], "600 K": [710, 512, 316, 147], "900 K": [789, 591, 395, 217]}, "third": {"300 K": [663, 465, 272, 136], "600 K": [809, 611, 416, 241], "900 K": [872, 673, 476, 282]}}, "conductivity_over_relaxation_time_1e18_per_ohm_m_s": {"300 K": [0.014, 0.14, 1.4, 11], "600 K": [0.011, 0.1, 1.0, 8.8], "900 K": [0.0082, 0.082, 0.81, 7.2]}, "conductivity_over_relaxation_time_by_axis_1e18_per_ohm_m_s": {"best conducting": {"300 K": [0.034, 0.34, 3.4, 27], "600 K": [0.026, 0.26, 2.5, 22], "900 K": [0.02, 0.2, 1.9, 17]}, "second": {"300 K": [0.0064, 0.064, 0.61, 3.5], "600 K": [0.0039, 0.039, 0.37, 2.8], "900 K": [0.003, 0.029, 0.29, 2.6]}, "third": {"300 K": [0.0016, 0.016, 0.15, 1.5], "600 K": [0.0017, 0.017, 0.17, 1.8], "900 K": [0.002, 0.02, 0.2, 2.2]}}, "fermi_level_below_the_valence_band_top_eV": {"300 K": [-0.13, -0.07, -0.01, 0.09], "600 K": [-0.33, -0.21, -0.09, 0.06], "900 K": [-0.54, -0.37, -0.19, 0.01]}, "conductivity_mass_in_electron_masses": {"300 K": [2.0, 2.0, 2.1, 2.6], "600 K": [2.7, 2.7, 2.7, 3.2], "900 K": [3.4, 3.5, 3.5, 3.9]}, "seebeck_mass_in_electron_masses": {"300 K": [3.2, 3.2, 3.1, 3.2], "600 K": [3.1, 3.1, 3.1, 3.1], "900 K": [3.0, 3.0, 3.0, 2.9]}, "highest_power_factor_over_relaxation_time_1e10_W_per_m_K2_s": {"300 K": 10, "600 K": 20, "900 K": 25}, "doping_at_that_power_factor_per_cm3": {"300 K": 3e+20, "600 K": 8e+20, "900 K": 1e+21}, "seebeck_coefficient_at_that_power_factor_microvolt_per_K": {"300 K": 157, "600 K": 171, "900 K": 188}, "gap_of_these_bands_eV": 2.79}, "ground_state": {"method": "r²SCAN", "program": "our DFT code", "energy_above_hull_meV_per_atom": 0, "magnetic_order_without_4f_moments": "none"}, "notes_on_the_results": {"notes": ["The bands have a gap of 2.79 eV, against a gap of 2.80 eV without spin–orbit coupling. The 4f electrons of Sm are held in the core. That leaves out their moments, which would scatter the carriers, and their levels, which may lie in the gap and trap them.", "Within 0.3 eV of their top, the valence bands have maxima at the zone-boundary point k = (1, 0, 0) (one valley) and at the zone-boundary point k = (0, 0, 0.5) (one valley, 0.25 eV lower). Here k is in the reciprocal axes of the conventional cell. Valleys with a barrier of under 15 meV between them count as one.", "The values without an axis are for grains of all orientations side by side. In so low a symmetry the axes are the conductivity's principal ones, which are found anew at each doping and temperature. It can conduct under 5% as well along the third as it does at best, so the coefficient there is of little use.", "The highest power factor is sought among the dopings of 10¹⁷ to 10²¹ per cm³ that give the coefficient the carriers' own sign, and leave the Fermi level within 0.5 eV of the gap. At 900 K it is still rising at one of those limits.", "The remaining notes are on the crystal's structure and ground state.", "Learned potentials relaxed some other structures of this formula and put them higher, and DFT didn't calculate them, so one may still be lower."]}, "run_times": {"this_property": ["VASP, r²SCAN single point, 2 runs (11 atoms): 43 s (36 k-points, light settings) and 2.1 min (144 k-points) on 4 vCPUs (AMD EPYC).", "VASP, r²SCAN single point with band energies (11 atoms, 72 k-points, bands at 189 k-points): 8.8 min on 4 vCPUs (AMD EPYC).", "VASP, r²SCAN+SOC single point with band energies, 3 runs (11 atoms, 72 k-points): from 9.2 min (bands at 86 k-points) to 24 min (bands at 260 k-points) on 16 vCPUs (AMD EPYC), summing to 52 min.", "BoltzTraP2, band interpolation and Boltzmann transport (11 atoms, 6 bands, 525 irreducible k-points): 9 s on 4 vCPUs (AMD EPYC).", "BoltzTraP2, band interpolation and search for valleys (11 atoms, 6 bands, 525 irreducible k-points): 6 s on 4 vCPUs (AMD EPYC).", "Together these used 15 vCPU-hours."]}}